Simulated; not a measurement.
{"property": "adsorption energy", "adsorbate": "Si(nPr)(OMe)3", "adsorbate_name": "trimethoxy(propyl)silane", "adsorbate_formula": "C6H16O3Si", "surface": "bare Mo(110)", "series": ["Adsorption of Si(nPr)(OMe)3 on the close-packed faces of bare metals, changing the metal", "Adsorption of Si(nPr)(OMe)3 on the metals, nitrides and oxides that meet in selective deposition, changing the surface"], "definition": "The energy of the slab with one adsorbate, less those of the relaxed clean slab and the free adsorbate, so that a negative one means binding. It has no zero-point, thermal or spin–orbit term.", "method": "Plane-wave PAW DFT, with a dipole correction and Gaussian smearing of 0.2 eV, extrapolated to none. r²SCAN+rVV10 relaxed the slabs at a cutoff of 570 eV with a shifted 2×2 mesh, and their energies are single points with a shifted 3×3 mesh. rev-vdW-DF2 and vdW-DF2 each relaxed the lowest structure and its references again, with no search of its own (so a looser form may be lower in it) and with the slab scaled to its own lattice, at 510 eV (570 for vdW-DF2). The free adsorbate is in a box, at Γ with 0.01 eV of smearing, relaxed from a conformer that the learned potential OrbMol chose. The DFT code's cutoffs are the middle of a smooth edge, and its single points have its search for lower electronic states. The slab's runs have no spin.", "slab": "The slab was cut from the bulk crystal, with 4 atomic layers. The lowest 2 are held at the bulk's places. Its pattern was then repeated in a wider cell. Its cell has 88 Mo, and one adsorbate on one side, which is 0.65 per nm².", "search": "The learned potential PET-MAD with D3 and another learned potential proposed poses from 240 starts and 48 further moves. DFT took a few steps in 13 trials, and went on to relax 7. The search was for the whole molecule, and didn't look for its reactions, whose products may lie much lower. Starts were put in contact, so a barrier may lie between the gas and a structure here.", "known_errors": "Against 16 measured energies of NH₃ and small organic molecules on Cu, Ag, Au and Pt, r²SCAN+rVV10 failed our check. It missed them by 0.22 eV on average (31% of their mean), always binding too strongly, and changes between like cases by 0.22 eV (42%). The other methods' errors in the energies were 11% in rev-vdW-DF2, 34% in vdW-DF2 and 55% in RPBE (4 cases). None of those adsorbates had Si. Against the RPA on its own structures, on Cu, Ru, Mo and TiN, r²SCAN+rVV10 bound molecules more strongly by 0.42 eV on average (44%, in 38 cases), and atoms and radicals by 0.45 eV (12%, in 17). rev-vdW-DF2 did so by 21% and 13%. In 70 random cases, two searches that were at least as thorough as this one differed by over 0.05 eV in five (by up to 1.2 eV, or about 50%), and in a sixth only one of them found a minimum with the molecule whole. So a lower structure is missed in a few per cent or more. In 25 cases, 1.3 to 2 times the area moved the energy by 0.02 eV on average (1%), and 0.19 at most. On ten metallic faces two more held layers moved CO's and O's energies by 0.06 eV on average (2%), and by 0.13 at most.", "adsorption_energy_eV": {"r²SCAN+rVV10": -1.94, "rev-vdW-DF2": -1.62, "vdW-DF2": -1.03}, "agreement": "The 3 functionals agree on the sign. They span 0.91 eV, or 47% of r²SCAN+rVV10's value.", "lower_product_from_another_start": {"about": "So in r²SCAN+rVV10 the whole adsorbate is at best metastable. The barrier to this wasn't calculated and may be high, and other products may lie lower.", "binding": "It is split into C5H13O2Si (bonded to the surface's Mo) and CH3O (bonded to the surface's Mo). Within the adsorbate 1 Si–O bond opened.", "energy_from_the_same_zero_eV": {"r²SCAN+rVV10": -2.48, "rev-vdW-DF2": -2.17, "vdW-DF2": -1.35}}, "log10_of_the_desorption_rate_per_s": {"about": "Only an estimate, which takes the binding energy for the barrier. Its prefactor of 1e16 per second is assumed, and could be off by two or three powers of ten. Each 0.1 eV of error in the energy is about another, and r²SCAN+rVV10 mostly binds too strongly, so the true rate is probably higher, and may lie outside the range. A reaction may come first.", "150 °C": {"r²SCAN+rVV10": -7, "range_over_the_functionals": [-7, 4]}, "300 °C": {"r²SCAN+rVV10": -1, "range_over_the_functionals": [-1, 7]}}, "in_r²SCAN+rVV10": {"geometry": {"about": "A bond here is a distance within 0.4 Å of the sum of two covalent radii, or 0.3 Å with H.", "binding": "3 of its O are each bonded to 1 Mo of the surface.", "bonds_to_the_surface": {"adsorbate O (which had bonds to 1 C and 1 Si) to surface Mo": {"ang": [2.31, 2.34, 2.34], "bond_index_ICOBI": [0.21, 0.2, 0.2]}}, "height_of_its_lowest_O_over_the_outermost_Mo_ang": 2.37, "its_most_changed_bonds_free_and_adsorbed_ang": {"C–O": [[1.418, 1.449], [1.418, 1.448], [1.421, 1.447]], "Si–O": [[1.628, 1.656], [1.63, 1.656], [1.643, 1.652]]}, "largest_move_in_the_slab_but_for_H_ang": {"Mo": 0.09}, "shortest_distance_to_its_periodic_images_ang": 7.3}, "parts_of_the_energy_eV": {"straining_the_slab": 0.13, "straining_the_adsorbate": 0.38, "joining_the_two_in_those_shapes": -2.45}, "rVV10's_term_within_the_whole_eV": -0.8, "bader_charges_e": {"net_on_the_adsorbate's_atoms": -0.14, "at_its_closest_bonds_before_and_after": {"adsorbate O (which had bonds to 1 C and 1 Si)": [-1.41, -1.44], "surface Mo": [-0.06, 0.14]}}, "dipole_of_the_free_adsorbate_debye": 1.21, "work_function_clean_and_covered_eV": [4.75, 3.15], "d_band_centre_of_the_clean_site_from_the_fermi_level_eV": {"Mo": -0.2}, "other_relaxed_structures": [{"binding": "2 of its O are each bonded to 1 Mo of the surface.", "closest_bonds": ["adsorbate O (which had bonds to 1 C and 1 Si) to surface Mo, 2.28 Å", "adsorbate O (which had bonds to 1 C and 1 Si) to surface Mo, 2.30 Å"], "energy_from_the_same_zero_eV": -1.94}, {"binding": "2 of its O are each bonded to 1 Mo of the surface.", "closest_bonds": ["adsorbate O (which had bonds to 1 C and 1 Si) to surface Mo, 2.27 Å", "adsorbate O (which had bonds to 1 C and 1 Si) to surface Mo, 2.28 Å"], "energy_from_the_same_zero_eV": -1.9}], "structure": {"about": "In Å, from the slab's nearest atom, with z along the outward normal.", "cell_ang": [[12.963, 0.0, 0.0], [-6.1, 11.862, 0.0], [0.0, 0.0, 31.0]], "adsorbate": ["Si 0.69 -1.56 2.88", "C -0.81 -1.38 6.83", "C -0.79 -1.34 5.30", "C 0.63 -1.55 4.74", "H -1.82 -1.23 7.21", "H -0.44 -2.34 7.20", "H -0.17 -0.60 7.24", "H -1.46 -2.11 4.91", "H -1.20 -0.39 4.95", "H 1.30 -0.78 5.14", "H 1.03 -2.50 5.10", "C 0.09 1.13 3.06", "O 0.19 -0.10 2.30", "H 0.37 0.95 4.10", "H -0.93 1.49 2.99", "H 0.78 1.85 2.61", "C 3.41 -1.93 3.13", "O 2.20 -1.98 2.34", "H 3.95 -1.02 2.88", "H 3.17 -1.97 4.19", "H 4.01 -2.80 2.85", "C -0.40 -4.00 2.98", "O -0.36 -2.71 2.32", "H -0.56 -3.87 4.05", "H -1.24 -4.55 2.54", "H 0.53 -4.55 2.78"], "nearest_atoms_of_the_slab": ["Mo 0.00 0.00 0.00", "Mo 2.30 -2.16 0.01", "Mo -0.40 -2.72 -0.02", "Mo -0.76 -5.42 -0.09", "Mo 0.38 2.71 -0.10", "Mo 4.98 -1.62 -0.10", "Mo 1.93 -4.88 -0.11", "Mo 4.59 -4.33 -0.08", "Mo -2.30 2.16 -0.08", "Mo -3.07 -3.24 -0.09", "Mo 2.70 0.56 -0.12", "Mo -3.44 -5.94 -0.08", "Mo -2.69 -0.53 -0.10", "Mo 3.06 3.23 -0.07", "Mo 5.35 1.07 -0.07"]}}, "as_the_other_functionals_relaxed_it": {"rev-vdW-DF2": {"lattice_longer_by_percent": 0.1, "bond_from_its_O_to_Mo_ang": 2.31}, "vdW-DF2": {"lattice_longer_by_percent": 2.7, "bond_from_its_O_to_Mo_ang": 2.49}}, "orbital_levels_from_the_vacuum_eV": {"about": "An empty level within 1.2 eV of the vacuum is left out.", "r²SCAN+rVV10": {"free_adsorbate": {"highest_filled": -6.64}}}, "runs_below": "They are those on the slab with its adsorbate, and any that ran out of memory. The references' had like inputs, and are left out with their warnings. The first steps were stopped after six on purpose, which the DFT code can call a failure.", "run_times": ["relaxations with a learned potential, and not DFT (114 atoms): 42 s on one shared H100.", "search for poses with the learned potential PET-MAD-S 1.6.0 and D3 (114 atoms): 1,421 s on 16 vCPUs (AMD EPYC).", "run in the DFT code that needed more memory, 12 runs: 154 to 718 s each on 8 vCPUs (AMD EPYC).", "r²SCAN+rVV10 first steps from several poses in the DFT code, 4 runs (114 atoms): 745 to 1,564 s each on 16 vCPUs (AMD EPYC).", "r²SCAN+rVV10 relaxation, 6 runs (114 atoms): 340 to 989 s each on 16 vCPUs (AMD EPYC).", "r²SCAN+rVV10 relaxation (114 atoms): 248 s on 8 vCPUs (AMD EPYC).", "r²SCAN+rVV10 single point, 5 runs (114 atoms): 416 to 825 s each on 16 vCPUs (AMD EPYC, Intel Xeon).", "rev-vdW-DF2 relaxation, 2 runs (114 atoms): 1,319 to 1,359 s each on 8 vCPUs (AMD EPYC, Intel Xeon).", "rev-vdW-DF2 single point, 2 runs (114 atoms): 150 to 157 s each on 16 vCPUs (AMD EPYC).", "vdW-DF2 relaxation, 2 runs (114 atoms): 1,081 to 1,219 s each on 16 vCPUs (AMD EPYC).", "vdW-DF2 single point, 2 runs (114 atoms): 199 to 210 s each on 16 vCPUs (AMD EPYC)."]}